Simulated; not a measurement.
{"material": "amorphous B₀.₈Si₀.₂O₁.₆ on 4H-SiC", "family": "amorphous insulators on GaN and silicon carbide", "design": {"channel": "4H-SiC", "host": "B", "guest": "Si", "share": 0.2, "nitrogen": 0}, "what": "one periodic stack of amorphous B₀.₈Si₀.₂O₁.₆ and 4H-SiC(0001), with two interfaces", "formula": "B36C120H24O84Si129", "method": "Quenched from the melt with the learned potential PET-MAD, and partly relaxed in r²SCAN with the channel's inner planes held. The barriers use this stack's line-up, HSE06 edges for the channel, and dielectric-dependent PBE0 edges for the vibrating glass. The channel is two mirrored halves, whose backs are capped with hydrogen and face each other across a gap.", "check_against_measurements": {"summary": "Barriers for holes were compared with 18 photoemission values from three groups, mostly of simple oxides on GaN. A change of insulator within one group's values was 0.63 eV off, against 1.03 eV for predicting no change, but among the metal oxides alone it was hardly better than predicting no change. Barriers for electrons failed the same check (1.6 eV off, no better than no change), and oxynitrides, the interface's own dipole and the other properties are unchecked.", "properties": {"barrier for holes": {"bar": "missed, with an error in a change of 0.63 eV, where 0.5 was allowed and predicting no change gives 1.03", "least_change_taken_as_resolved": "0.65 eV"}}, "failed": {"barrier for electrons": "an error in a change of 1.63 eV, against a bar of 0.50 and 1.60 for predicting no change"}}, "known_limit": "Against 12 measured cases on GaN and SiC, ten of this method's conduction edges were within about 0.8 eV, as often high as low. MgO's was about 3 eV too low, and that of an oxide of Al and Ti 1.5 eV too high. So a change in the barrier for electrons between insulators was no better than predicting none.", "caveats": ["By our own rule, a cell is partly crystallised if its cations' strongest Bragg peak is over half a perfect crystal's. Glassy ones have 0.15 to 0.4 of it, and some lie between.", "The hybrid's gaps of these glasses can miss those of real films by about 2 eV either way. Silica's is 9.9 eV against a measured 8.9 (Afanas'ev and Stesmans, 2000), and MgO's barriers on GaN are 2.3 eV for holes and 0.1 for electrons, against a measured 1.2 and 2.8 (Supardan and colleagues, 2019)."], "quench_ps": 13.8, "partly_crystallised": false, "strongest_bragg_peak_of_the_cations": 0.168, "barriers_ev": {"electrons": 3.72, "holes": 3.527}, "r2scan_gap_at_one_k_point_ev": 3.034, "largest_force_left_ev_angstrom": 0.102, "structure_from_learned_potential": {"lattice_angstrom": [[9.228, 5.328, 0.0], [-9.228, 5.328, 0.0], [0.0, 0.0, 48.777]], "sites_fractional": [["Si", 0.9994, 0.5043, 0.5618], ["Si", 0.1681, 0.8332, 0.5623], ["Si", 0.9965, 0.0003, 0.5612], ["Si", 0.1688, 0.3385, 0.5619], ["Si", 0.3342, 0.664, 0.562], ["Si", 0.3241, 0.1621, 0.5623], ["Si", 0.5043, 0.5064, 0.5604], ["Si", 0.6684, 0.8381, 0.5595], ["Si", 0.4974, 0.9973, 0.5617], ["Si", 0.6642, 0.3304, 0.5622], ["Si", 0.8286, 0.6647, 0.5626], ["Si", 0.8259, 0.168, 0.563], ["C", 0.1682, 0.6673, 0.5491], ["C", 0.332, 0.0004, 0.5492], ["C", 0.1631, 0.1687, 0.5489], ["C", 0.3348, 0.5007, 0.5482], ["C", 0.4972, 0.8318, 0.5487], ["C", 0.4968, 0.3319, 0.5504], ["C", 0.6694, 0.6708, 0.5476], ["C", 0.8337, 0.0063, 0.5484], ["C", 0.6621, 0.165, 0.5486], ["C", 0.8302, 0.4995, 0.5493], ["C", 0.9986, 0.8318, 0.5501], ["C", 0.9977, 0.3343, 0.5504], ["Si", 0.1671, 0.6668, 0.5103], ["Si", 0.3331, 0.0001, 0.5104], ["Si", 0.166, 0.1673, 0.5102], ["Si", 0.3335, 0.5002, 0.5098], ["Si", 0.4989, 0.8328, 0.51], ["Si", 0.4992, 0.3325, 0.5107], ["Si", 0.6675, 0.6674, 0.5096], ["Si", 0.8337, 0.0019, 0.51], ["Si", 0.6659, 0.1662, 0.5101], ["Si", 0.8327, 0.4999, 0.5104], ["Si", 0.9995, 0.8326, 0.5107], ["Si", 0.9993, 0.3331, 0.5108], ["C", 0.1667, 0.5, 0.4974], ["C", 0.3333, 0.8333, 0.4974], ["C", 0.1667, 1.0, 0.4974], ["C", 0.3333, 0.3333, 0.4974], ["C", 0.5, 0.6667, 0.4974], ["C", 0.5, 0.1667, 0.4974], ["C", 0.6667, 0.5, 0.4974], ["C", 0.8333, 0.8333, 0.4974], ["C", 0.6667, 1.0, 0.4974], ["C", 0.8333, 0.3333, 0.4974], ["C", 0.0, 0.6667, 0.4974], ["C", 0.0, 0.1667, 0.4974], ["Si", 0.1667, 0.5, 0.4586], ["Si", 0.3333, 0.8333, 0.4586], ["Si", 0.1667, 1.0, 0.4586], ["Si", 0.3333, 0.3333, 0.4586], ["Si", 0.5, 0.6667, 0.4586], ["Si", 0.5, 0.1667, 0.4586], ["Si", 0.6667, 0.5, 0.4586], ["Si", 0.8333, 0.8333, 0.4586], ["Si", 0.6667, 1.0, 0.4586], ["Si", 0.8333, 0.3333, 0.4586], ["Si", 0.0, 0.6667, 0.4586], ["Si", 0.0, 0.1667, 0.4586], ["C", 0.1667, 0.6667, 0.4457], ["C", 0.3333, 0.0, 0.4457], ["C", 0.1667, 0.1667, 0.4457], ["C", 0.3333, 0.5, 0.4457], ["C", 0.5, 0.8333, 0.4457], ["C", 0.5, 0.3333, 0.4457], ["C", 0.6667, 0.6667, 0.4457], ["C", 0.8333, 0.0, 0.4457], ["C", 0.6667, 0.1667, 0.4457], ["C", 0.8333, 0.5, 0.4457], ["C", 0.0, 0.8333, 0.4457], ["C", 0.0, 0.3333, 0.4457], ["Si", 0.1667, 0.6667, 0.407], ["Si", 0.3333, 0.0, 0.407], ["Si", 0.1667, 0.1667, 0.407], ["Si", 0.3333, 0.5, 0.407], ["Si", 0.5, 0.8333, 0.407], ["Si", 0.5, 0.3333, 0.407], ["Si", 0.6667, 0.6667, 0.407], ["Si", 0.8333, 0.0, 0.407], ["Si", 0.6667, 0.1667, 0.407], ["Si", 0.8333, 0.5, 0.407], ["Si", 0.0, 0.8333, 0.407], ["Si", 0.0, 0.3333, 0.407], ["C", 1.0, 0.5, 0.3942], ["C", 0.1667, 0.8333, 0.3942], ["C", 0.0, 0.0, 0.3942], ["C", 0.1667, 0.3333, 0.3942], ["C", 0.3333, 0.6667, 0.3942], ["C", 0.3333, 0.1667, 0.3942], ["C", 0.5, 0.5, 0.3942], ["C", 0.6667, 0.8333, 0.3942], ["C", 0.5, 1.0, 0.3942], ["C", 0.6667, 0.3333, 0.3942], ["C", 0.8333, 0.6667, 0.3942], ["C", 0.8333, 0.1667, 0.3942], ["Si", 1.0, 0.5, 0.3553], ["Si", 0.1667, 0.8333, 0.3553], ["Si", 0.0, 0.0, 0.3553], ["Si", 0.1667, 0.3333, 0.3553], ["Si", 0.3333, 0.6667, 0.3553], ["Si", 0.3333, 0.1667, 0.3553], ["Si", 0.5, 0.5, 0.3553], ["Si", 0.6667, 0.8333, 0.3553], ["Si", 0.5, 1.0, 0.3553], ["Si", 0.6667, 0.3333, 0.3553], ["Si", 0.8333, 0.6667, 0.3553], ["Si", 0.8333, 0.1667, 0.3553], ["C", 0.1667, 0.6667, 0.3424], ["C", 0.3333, 0.0, 0.3424], ["C", 0.1667, 0.1667, 0.3424], ["C", 0.3333, 0.5, 0.3424], ["C", 0.5, 0.8333, 0.3424], ["C", 0.5, 0.3333, 0.3424], ["C", 0.6667, 0.6667, 0.3424], ["C", 0.8333, 0.0, 0.3424], ["C", 0.6667, 0.1667, 0.3424], ["C", 0.8333, 0.5, 0.3424], ["C", 0.0, 0.8333, 0.3424], ["C", 0.0, 0.3333, 0.3424], ["H", 0.1667, 0.6667, 0.3205], ["H", 0.3333, 0.0, 0.3205], ["H", 0.1667, 0.1667, 0.3205], ["H", 0.3333, 0.5, 0.3205], ["H", 0.5, 0.8333, 0.3205], ["H", 0.5, 0.3333, 0.3205], ["H", 0.6667, 0.6667, 0.3205], ["H", 0.8333, 0.0, 0.3205], ["H", 0.6667, 0.1667, 0.3205], ["H", 0.8333, 0.5, 0.3205], ["H", 0.0, 0.8333, 0.3205], ["H", 0.0, 0.3333, 0.3205], ["Si", 0.9966, 0.4926, 0.9989], ["Si", 0.1586, 0.8296, 0.9996], ["Si", 0.0032, 0.0044, 0.0022], ["Si", 0.173, 0.34, 0.0034], ["Si", 0.3336, 0.6725, 0.9998], ["Si", 0.3231, 0.1641, 0.999], ["Si", 0.496, 0.5017, 0.9998], ["Si", 0.6708, 0.8404, 0.9992], ["Si", 0.5028, 0.0093, 0.999], ["Si", 0.6634, 0.33, 0.9999], ["Si", 0.8378, 0.6704, 0.9997], ["Si", 0.8318, 0.1613, 0.0005], ["C", 0.1626, 0.6644, 0.012], ["C", 0.3297, 0.9989, 0.0112], ["C", 0.1671, 0.17, 0.0148], ["C", 0.3371, 0.5091, 0.0145], ["C", 0.5019, 0.8396, 0.0116], ["C", 0.4953, 0.3319, 0.0115], ["C", 0.667, 0.6684, 0.0108], ["C", 0.8347, 0.9994, 0.014], ["C", 0.6685, 0.1684, 0.0136], ["C", 0.8318, 0.4991, 0.0116], ["C", 0.9993, 0.8352, 0.014], ["C", 0.9989, 0.3302, 0.0129], ["Si", 0.1657, 0.666, 0.0512], ["Si", 0.3327, 0.9998, 0.051], ["Si", 0.1671, 0.1671, 0.0526], ["Si", 0.3345, 0.5022, 0.0524], ["Si", 0.5006, 0.8348, 0.0511], ["Si", 0.4987, 0.3327, 0.0511], ["Si", 0.6667, 0.6672, 0.0509], ["Si", 0.8333, 0.9997, 0.0521], ["Si", 0.6669, 0.1668, 0.0518], ["Si", 0.8332, 0.4998, 0.0511], ["Si", 0.9999, 0.8335, 0.0521], ["Si", 0.9993, 0.3326, 0.0518], ["C", 0.1667, 0.5, 0.0644], ["C", 0.3333, 0.8333, 0.0644], ["C", 0.1667, 1.0, 0.0644], ["C", 0.3333, 0.3333, 0.0644], ["C", 0.5, 0.6667, 0.0644], ["C", 0.5, 0.1667, 0.0644], ["C", 0.6667, 0.5, 0.0644], ["C", 0.8333, 0.8333, 0.0644], ["C", 0.6667, 1.0, 0.0644], ["C", 0.8333, 0.3333, 0.0644], ["C", 0.0, 0.6667, 0.0644], ["C", 0.0, 0.1667, 0.0644], ["Si", 0.1667, 0.5, 0.1032], ["Si", 0.3333, 0.8333, 0.1032], ["Si", 0.1667, 1.0, 0.1032], ["Si", 0.3333, 0.3333, 0.1032], ["Si", 0.5, 0.6667, 0.1032], ["Si", 0.5, 0.1667, 0.1032], ["Si", 0.6667, 0.5, 0.1032], ["Si", 0.8333, 0.8333, 0.1032], ["Si", 0.6667, 1.0, 0.1032], ["Si", 0.8333, 0.3333, 0.1032], ["Si", 0.0, 0.6667, 0.1032], ["Si", 0.0, 0.1667, 0.1032], ["C", 0.1667, 0.6667, 0.1162], ["C", 0.3333, 0.0, 0.1162], ["C", 0.1667, 0.1667, 0.1162], ["C", 0.3333, 0.5, 0.1162], ["C", 0.5, 0.8333, 0.1162], ["C", 0.5, 0.3333, 0.1162], ["C", 0.6667, 0.6667, 0.1162], ["C", 0.8333, 0.0, 0.1162], ["C", 0.6667, 0.1667, 0.1162], ["C", 0.8333, 0.5, 0.1162], ["C", 0.0, 0.8333, 0.1162], ["C", 0.0, 0.3333, 0.1162], ["Si", 0.1667, 0.6667, 0.1549], ["Si", 0.3333, 0.0, 0.1549], ["Si", 0.1667, 0.1667, 0.1549], ["Si", 0.3333, 0.5, 0.1549], ["Si", 0.5, 0.8333, 0.1549], ["Si", 0.5, 0.3333, 0.1549], ["Si", 0.6667, 0.6667, 0.1549], ["Si", 0.8333, 0.0, 0.1549], ["Si", 0.6667, 0.1667, 0.1549], ["Si", 0.8333, 0.5, 0.1549], ["Si", 0.0, 0.8333, 0.1549], ["Si", 0.0, 0.3333, 0.1549], ["C", 1.0, 0.5, 0.1677], ["C", 0.1667, 0.8333, 0.1677], ["C", 0.0, 0.0, 0.1677], ["C", 0.1667, 0.3333, 0.1677], ["C", 0.3333, 0.6667, 0.1677], ["C", 0.3333, 0.1667, 0.1677], ["C", 0.5, 0.5, 0.1677], ["C", 0.6667, 0.8333, 0.1677], ["C", 0.5, 1.0, 0.1677], ["C", 0.6667, 0.3333, 0.1677], ["C", 0.8333, 0.6667, 0.1677], ["C", 0.8333, 0.1667, 0.1677], ["Si", 1.0, 0.5, 0.2065], ["Si", 0.1667, 0.8333, 0.2065], ["Si", 0.0, 0.0, 0.2065], ["Si", 0.1667, 0.3333, 0.2065], ["Si", 0.3333, 0.6667, 0.2065], ["Si", 0.3333, 0.1667, 0.2065], ["Si", 0.5, 0.5, 0.2065], ["Si", 0.6667, 0.8333, 0.2065], ["Si", 0.5, 1.0, 0.2065], ["Si", 0.6667, 0.3333, 0.2065], ["Si", 0.8333, 0.6667, 0.2065], ["Si", 0.8333, 0.1667, 0.2065], ["C", 0.1667, 0.6667, 0.2194], ["C", 0.3333, 0.0, 0.2194], ["C", 0.1667, 0.1667, 0.2194], ["C", 0.3333, 0.5, 0.2194], ["C", 0.5, 0.8333, 0.2194], ["C", 0.5, 0.3333, 0.2194], ["C", 0.6667, 0.6667, 0.2194], ["C", 0.8333, 0.0, 0.2194], ["C", 0.6667, 0.1667, 0.2194], ["C", 0.8333, 0.5, 0.2194], ["C", 0.0, 0.8333, 0.2194], ["C", 0.0, 0.3333, 0.2194], ["H", 0.1667, 0.6667, 0.2413], ["H", 0.3333, 0.0, 0.2413], ["H", 0.1667, 0.1667, 0.2413], ["H", 0.3333, 0.5, 0.2413], ["H", 0.5, 0.8333, 0.2413], ["H", 0.5, 0.3333, 0.2413], ["H", 0.6667, 0.6667, 0.2413], ["H", 0.8333, 0.0, 0.2413], ["H", 0.6667, 0.1667, 0.2413], ["H", 0.8333, 0.5, 0.2413], ["H", 0.0, 0.8333, 0.2413], ["H", 0.0, 0.3333, 0.2413], ["O", 0.3792, 0.4884, 0.6371], ["O", 0.2629, 0.6279, 0.783], ["O", 0.9255, 0.7839, 0.6689], ["O", 0.3353, 0.6805, 0.9665], ["B", 0.2829, 0.6983, 0.9416], ["O", 0.6686, 0.3208, 0.5958], ["O", 0.0, 0.8226, 0.9273], ["O", 0.734, 0.7111, 0.7015], ["O", 0.8658, 0.014, 0.6331], ["O", 0.3435, 0.012, 0.8357], ["O", 0.6197, 0.1807, 0.9249], ["Si", 0.5772, 0.1867, 0.6734], ["B", 0.1053, 0.6823, 0.867], ["O", 0.2077, 0.3622, 0.9707], ["B", 0.2188, 0.8683, 0.6219], ["O", 0.9858, 0.6278, 0.6446], ["B", 0.7125, 0.2927, 0.9087], ["Si", 0.7048, 0.8851, 0.6245], ["O", 0.3983, 0.8684, 0.7658], ["B", 0.3353, 0.4331, 0.9548], ["O", 0.5544, 0.0871, 0.744], ["B", 0.6478, 0.1186, 0.7229], ["O", 0.2135, 0.3638, 0.7155], ["O", 0.7687, 0.9451, 0.6886], ["B", 0.7571, 0.0037, 0.9524], ["O", 0.3438, 0.8867, 0.6328], ["O", 0.3209, 0.958, 0.8832], ["O", 0.1549, 0.5157, 0.6359], ["O", 0.7571, 0.6876, 0.9113], ["O", 0.6878, 0.7345, 0.635], ["O", 0.7943, 0.1924, 0.7275], ["O", 0.5264, 0.5328, 0.5933], ["O", 0.1232, 0.1372, 0.6306], ["O", 0.6045, 0.0295, 0.8424], ["O", 0.0228, 0.0213, 0.9686], ["O", 0.8093, 0.4374, 0.916], ["O", 0.1251, 0.8812, 0.6394], ["B", 0.1474, 0.1153, 0.9542], ["B", 0.4407, 0.5445, 0.8673], ["O", 0.8603, 0.5843, 0.698], ["O", 0.8983, 0.9351, 0.9004], ["B", 0.8372, 0.6921, 0.689], ["O", 0.6048, 0.0906, 0.6957], ["O", 0.5709, 0.9031, 0.6345], ["B", 0.1514, 0.3098, 0.9284], ["O", 0.7578, 0.013, 0.8759], ["O", 0.7555, 0.0105, 0.9248], ["O", 0.6106, 0.1633, 0.6414], ["B", 0.8004, 0.9839, 0.9004], ["Si", 0.6615, 0.6008, 0.6157], ["O", 0.3373, 0.6467, 0.5957], ["O", 0.1279, 0.1705, 0.9304], ["O", 0.1279, 0.8057, 0.8534], ["O", 0.908, 0.3936, 0.6971], ["Si", 0.4711, 0.9908, 0.8216], ["B", 0.5971, 0.1776, 0.9524], ["B", 0.3342, 0.4194, 0.6997], ["B", 0.8806, 0.2592, 0.7046], ["B", 0.0562, 0.4624, 0.9424], ["B", 0.9907, 0.0481, 0.6195], ["B", 0.2551, 0.1769, 0.6192], ["O", 0.9823, 0.9907, 0.5941], ["O", 0.1789, 0.8295, 0.5953], ["O", 0.8666, 0.6901, 0.9665], ["B", 0.1742, 0.3138, 0.7419], ["O", 0.1528, 0.5943, 0.9321], ["O", 0.4699, 0.4956, 0.9662], ["O", 0.9698, 0.5606, 0.8678], ["B", 0.4548, 0.6575, 0.719], ["O", 0.1862, 0.4043, 0.7624], ["O", 0.7106, 0.5322, 0.8735], ["O", 0.1279, 0.8149, 0.9662], ["O", 0.8003, 0.1716, 0.5966], ["B", 0.2746, 0.5517, 0.7618], ["B", 0.4963, 0.0141, 0.7677], ["B", 0.9031, 0.0518, 0.6955], ["O", 0.8168, 0.1328, 0.9672], ["O", 0.5989, 0.4718, 0.6382], ["B", 0.6223, 0.9727, 0.8662], ["O", 0.4224, 0.5646, 0.6973], ["Si", 0.8157, 0.4681, 0.8821], ["O", 0.7182, 0.2881, 0.8802], ["O", 0.5067, 0.865, 0.8802], ["O", 0.3743, 0.3333, 0.6859], ["O", 0.2452, 0.113, 0.7117], ["B", 0.2618, 0.9298, 0.8571], ["O", 0.5013, 0.9911, 0.595], ["O", 0.1177, 0.1687, 0.7457], ["O", 0.2808, 0.1294, 0.5946], ["O", 0.679, 0.853, 0.5921], ["O", 0.4083, 0.1365, 0.6771], ["O", 0.6911, 0.8713, 0.9659], ["Si", 0.3537, 0.8307, 0.8929], ["O", 0.8671, 0.3575, 0.6357], ["B", 0.1206, 0.1021, 0.7216], ["O", 0.9954, 0.016, 0.7078], ["B", 0.6935, 0.814, 0.7013], ["O", 0.2831, 0.1539, 0.9656], ["B", 0.3393, 0.1925, 0.6915], ["O", 0.3767, 0.2642, 0.6331], ["O", 0.5481, 0.6151, 0.8847], ["B", 0.8846, 0.8157, 0.9131], ["Si", 0.7312, 0.247, 0.6174], ["O", 0.3658, 0.8149, 0.9257], ["O", 0.6766, 0.3551, 0.6827], ["O", 0.805, 0.6484, 0.5964], ["O", 0.3799, 0.6232, 0.7427], ["B", 0.4491, 0.4074, 0.6379], ["B", 0.473, 0.9265, 0.6206], ["O", 0.3399, 0.4818, 0.8515], ["B", 0.8136, 0.4433, 0.6925], ["O", 0.1894, 0.3624, 0.5954], ["B", 0.3519, 0.7722, 0.7873], ["O", 0.6499, 0.3061, 0.9666], ["O", 0.2189, 0.6827, 0.88], ["Si", 0.2706, 0.5039, 0.6163], ["O", 0.9428, 0.1942, 0.6907], ["O", 0.2996, 0.4217, 0.9279], ["O", 0.3936, 0.8191, 0.8136], ["O", 0.5287, 0.0818, 0.793], ["O", 0.5748, 0.791, 0.7161], ["O", 0.002, 0.5209, 0.5948], ["B", 0.9968, 0.7729, 0.953], ["O", 0.0401, 0.3392, 0.9295], ["B", 0.0124, 0.7636, 0.6513], ["B", 0.6733, 0.6119, 0.8896], ["Si", 0.0055, 0.5098, 0.6279], ["O", 0.5194, 0.045, 0.9658], ["O", 0.9851, 0.4598, 0.9661]]}, "structure_after_r2scan": {"lattice_angstrom": [[9.228, 5.328, 0.0], [-9.228, 5.328, 0.0], [0.0, 0.0, 48.777]], "sites_fractional": [["Si", 0.0004, 0.502, 0.5615], ["Si", 0.1682, 0.832, 0.5624], ["Si", 0.9966, 0.9985, 0.5614], ["Si", 0.17, 0.3366, 0.5617], ["Si", 0.3348, 0.6619, 0.562], ["Si", 0.3253, 0.1618, 0.5628], ["Si", 0.5049, 0.5041, 0.5604], ["Si", 0.6688, 0.8354, 0.5596], ["Si", 0.4985, 0.9955, 0.5617], ["Si", 0.6655, 0.3282, 0.5622], ["Si", 0.8288, 0.662, 0.5624], ["Si", 0.8278, 0.1662, 0.5624], ["C", 0.1689, 0.6664, 0.5493], ["C", 0.3327, 0.9996, 0.5496], ["C", 0.1638, 0.1667, 0.5491], ["C", 0.3356, 0.4991, 0.5481], ["C", 0.498, 0.8302, 0.5488], ["C", 0.4978, 0.3304, 0.5506], ["C", 0.6696, 0.6688, 0.5476], ["C", 0.8339, 0.0037, 0.5484], ["C", 0.663, 0.1632, 0.5485], ["C", 0.8312, 0.4975, 0.5492], ["C", 0.9989, 0.8303, 0.5502], ["C", 0.9993, 0.3329, 0.5501], ["Si", 0.1674, 0.6668, 0.5104], ["Si", 0.3333, 0.0001, 0.5106], ["Si", 0.1661, 0.1669, 0.5104], ["Si", 0.3337, 0.5, 0.5099], ["Si", 0.499, 0.8324, 0.5101], ["Si", 0.4993, 0.3321, 0.5108], ["Si", 0.6675, 0.6671, 0.5097], ["Si", 0.8337, 0.0015, 0.51], ["Si", 0.6659, 0.1659, 0.5102], ["Si", 0.8327, 0.4995, 0.5104], ["Si", 0.9994, 0.8322, 0.5108], ["Si", 0.9996, 0.3328, 0.5107], ["C", 0.1667, 0.5, 0.4974], ["C", 0.3333, 0.8333, 0.4974], ["C", 0.1667, 1.0, 0.4974], ["C", 0.3333, 0.3333, 0.4974], ["C", 0.5, 0.6667, 0.4974], ["C", 0.5, 0.1667, 0.4974], ["C", 0.6667, 0.5, 0.4974], ["C", 0.8333, 0.8333, 0.4974], ["C", 0.6667, 1.0, 0.4974], ["C", 0.8333, 0.3333, 0.4974], ["C", 0.0, 0.6667, 0.4974], ["C", 0.0, 0.1667, 0.4974], ["Si", 0.1667, 0.5, 0.4586], ["Si", 0.3333, 0.8333, 0.4586], ["Si", 0.1667, 1.0, 0.4586], ["Si", 0.3333, 0.3333, 0.4586], ["Si", 0.5, 0.6667, 0.4586], ["Si", 0.5, 0.1667, 0.4586], ["Si", 0.6667, 0.5, 0.4586], ["Si", 0.8333, 0.8333, 0.4586], ["Si", 0.6667, 1.0, 0.4586], ["Si", 0.8333, 0.3333, 0.4586], ["Si", 0.0, 0.6667, 0.4586], ["Si", 0.0, 0.1667, 0.4586], ["C", 0.1667, 0.6667, 0.4457], ["C", 0.3333, 0.0, 0.4457], ["C", 0.1667, 0.1667, 0.4457], ["C", 0.3333, 0.5, 0.4457], ["C", 0.5, 0.8333, 0.4457], ["C", 0.5, 0.3333, 0.4457], ["C", 0.6667, 0.6667, 0.4457], ["C", 0.8333, 0.0, 0.4457], ["C", 0.6667, 0.1667, 0.4457], ["C", 0.8333, 0.5, 0.4457], ["C", 0.0, 0.8333, 0.4457], ["C", 0.0, 0.3333, 0.4457], ["Si", 0.1667, 0.6667, 0.407], ["Si", 0.3333, 0.0, 0.407], ["Si", 0.1667, 0.1667, 0.407], ["Si", 0.3333, 0.5, 0.407], ["Si", 0.5, 0.8333, 0.407], ["Si", 0.5, 0.3333, 0.407], ["Si", 0.6667, 0.6667, 0.407], ["Si", 0.8333, 0.0, 0.407], ["Si", 0.6667, 0.1667, 0.407], ["Si", 0.8333, 0.5, 0.407], ["Si", 0.0, 0.8333, 0.407], ["Si", 0.0, 0.3333, 0.407], ["C", 1.0, 0.5, 0.3942], ["C", 0.1667, 0.8333, 0.3942], ["C", 0.0, 0.0, 0.3942], ["C", 0.1667, 0.3333, 0.3942], ["C", 0.3333, 0.6667, 0.3942], ["C", 0.3333, 0.1667, 0.3942], ["C", 0.5, 0.5, 0.3942], ["C", 0.6667, 0.8333, 0.3942], ["C", 0.5, 1.0, 0.3942], ["C", 0.6667, 0.3333, 0.3942], ["C", 0.8333, 0.6667, 0.3942], ["C", 0.8333, 0.1667, 0.3942], ["Si", 1.0, 0.5, 0.3553], ["Si", 0.1667, 0.8333, 0.3553], ["Si", 0.0, 0.0, 0.3553], ["Si", 0.1667, 0.3333, 0.3553], ["Si", 0.3333, 0.6667, 0.3553], ["Si", 0.3333, 0.1667, 0.3553], ["Si", 0.5, 0.5, 0.3553], ["Si", 0.6667, 0.8333, 0.3553], ["Si", 0.5, 1.0, 0.3553], ["Si", 0.6667, 0.3333, 0.3553], ["Si", 0.8333, 0.6667, 0.3553], ["Si", 0.8333, 0.1667, 0.3553], ["C", 0.1667, 0.6667, 0.3424], ["C", 0.3333, 0.0, 0.3424], ["C", 0.1667, 0.1667, 0.3424], ["C", 0.3333, 0.5, 0.3424], ["C", 0.5, 0.8333, 0.3424], ["C", 0.5, 0.3333, 0.3424], ["C", 0.6667, 0.6667, 0.3424], ["C", 0.8333, 0.0, 0.3424], ["C", 0.6667, 0.1667, 0.3424], ["C", 0.8333, 0.5, 0.3424], ["C", 0.0, 0.8333, 0.3424], ["C", 0.0, 0.3333, 0.3424], ["H", 0.1667, 0.6667, 0.3205], ["H", 0.3333, 0.0, 0.3205], ["H", 0.1667, 0.1667, 0.3205], ["H", 0.3333, 0.5, 0.3205], ["H", 0.5, 0.8333, 0.3205], ["H", 0.5, 0.3333, 0.3205], ["H", 0.6667, 0.6667, 0.3205], ["H", 0.8333, 0.0, 0.3205], ["H", 0.6667, 0.1667, 0.3205], ["H", 0.8333, 0.5, 0.3205], ["H", 0.0, 0.8333, 0.3205], ["H", 0.0, 0.3333, 0.3205], ["Si", 0.9978, 0.4929, 0.9988], ["Si", 0.1595, 0.8287, 0.9998], ["Si", 0.0033, 0.0033, 0.0019], ["Si", 0.173, 0.339, 0.0033], ["Si", 0.3335, 0.6708, 0.9998], ["Si", 0.3236, 0.1634, 0.999], ["Si", 0.4966, 0.5008, 0.9999], ["Si", 0.6708, 0.8394, 0.9991], ["Si", 0.5026, 0.0079, 0.9991], ["Si", 0.6638, 0.3294, 0.9998], ["Si", 0.838, 0.6695, 0.9996], ["Si", 0.8321, 0.1609, 0.0005], ["C", 0.1635, 0.6639, 0.0121], ["C", 0.33, 0.9984, 0.0112], ["C", 0.1671, 0.1691, 0.0147], ["C", 0.3373, 0.5081, 0.0145], ["C", 0.5017, 0.8383, 0.0114], ["C", 0.4961, 0.3315, 0.0114], ["C", 0.6674, 0.6678, 0.0107], ["C", 0.8351, 0.9989, 0.0139], ["C", 0.6687, 0.1677, 0.0136], ["C", 0.8323, 0.4984, 0.0115], ["C", 0.9998, 0.8347, 0.0139], ["C", 0.9994, 0.33, 0.0128], ["Si", 0.1658, 0.6658, 0.0512], ["Si", 0.3326, 0.9996, 0.0509], ["Si", 0.1669, 0.1668, 0.0524], ["Si", 0.3345, 0.5021, 0.0523], ["Si", 0.5005, 0.8345, 0.0509], ["Si", 0.4987, 0.3325, 0.051], ["Si", 0.6668, 0.6671, 0.0508], ["Si", 0.8336, 0.9997, 0.052], ["Si", 0.6671, 0.1666, 0.0517], ["Si", 0.8333, 0.4995, 0.051], ["Si", 0.9999, 0.8335, 0.052], ["Si", 0.9993, 0.3324, 0.0516], ["C", 0.1667, 0.5, 0.0644], ["C", 0.3333, 0.8333, 0.0644], ["C", 0.1667, 1.0, 0.0644], ["C", 0.3333, 0.3333, 0.0644], ["C", 0.5, 0.6667, 0.0644], ["C", 0.5, 0.1667, 0.0644], ["C", 0.6667, 0.5, 0.0644], ["C", 0.8333, 0.8333, 0.0644], ["C", 0.6667, 1.0, 0.0644], ["C", 0.8333, 0.3333, 0.0644], ["C", 0.0, 0.6667, 0.0644], ["C", 0.0, 0.1667, 0.0644], ["Si", 0.1667, 0.5, 0.1032], ["Si", 0.3333, 0.8333, 0.1032], ["Si", 0.1667, 1.0, 0.1032], ["Si", 0.3333, 0.3333, 0.1032], ["Si", 0.5, 0.6667, 0.1032], ["Si", 0.5, 0.1667, 0.1032], ["Si", 0.6667, 0.5, 0.1032], ["Si", 0.8333, 0.8333, 0.1032], ["Si", 0.6667, 1.0, 0.1032], ["Si", 0.8333, 0.3333, 0.1032], ["Si", 0.0, 0.6667, 0.1032], ["Si", 0.0, 0.1667, 0.1032], ["C", 0.1667, 0.6667, 0.1162], ["C", 0.3333, 0.0, 0.1162], ["C", 0.1667, 0.1667, 0.1162], ["C", 0.3333, 0.5, 0.1162], ["C", 0.5, 0.8333, 0.1162], ["C", 0.5, 0.3333, 0.1162], ["C", 0.6667, 0.6667, 0.1162], ["C", 0.8333, 0.0, 0.1162], ["C", 0.6667, 0.1667, 0.1162], ["C", 0.8333, 0.5, 0.1162], ["C", 0.0, 0.8333, 0.1162], ["C", 0.0, 0.3333, 0.1162], ["Si", 0.1667, 0.6667, 0.1549], ["Si", 0.3333, 0.0, 0.1549], ["Si", 0.1667, 0.1667, 0.1549], ["Si", 0.3333, 0.5, 0.1549], ["Si", 0.5, 0.8333, 0.1549], ["Si", 0.5, 0.3333, 0.1549], ["Si", 0.6667, 0.6667, 0.1549], ["Si", 0.8333, 0.0, 0.1549], ["Si", 0.6667, 0.1667, 0.1549], ["Si", 0.8333, 0.5, 0.1549], ["Si", 0.0, 0.8333, 0.1549], ["Si", 0.0, 0.3333, 0.1549], ["C", 1.0, 0.5, 0.1677], ["C", 0.1667, 0.8333, 0.1677], ["C", 0.0, 0.0, 0.1677], ["C", 0.1667, 0.3333, 0.1677], ["C", 0.3333, 0.6667, 0.1677], ["C", 0.3333, 0.1667, 0.1677], ["C", 0.5, 0.5, 0.1677], ["C", 0.6667, 0.8333, 0.1677], ["C", 0.5, 1.0, 0.1677], ["C", 0.6667, 0.3333, 0.1677], ["C", 0.8333, 0.6667, 0.1677], ["C", 0.8333, 0.1667, 0.1677], ["Si", 1.0, 0.5, 0.2065], ["Si", 0.1667, 0.8333, 0.2065], ["Si", 0.0, 0.0, 0.2065], ["Si", 0.1667, 0.3333, 0.2065], ["Si", 0.3333, 0.6667, 0.2065], ["Si", 0.3333, 0.1667, 0.2065], ["Si", 0.5, 0.5, 0.2065], ["Si", 0.6667, 0.8333, 0.2065], ["Si", 0.5, 1.0, 0.2065], ["Si", 0.6667, 0.3333, 0.2065], ["Si", 0.8333, 0.6667, 0.2065], ["Si", 0.8333, 0.1667, 0.2065], ["C", 0.1667, 0.6667, 0.2194], ["C", 0.3333, 0.0, 0.2194], ["C", 0.1667, 0.1667, 0.2194], ["C", 0.3333, 0.5, 0.2194], ["C", 0.5, 0.8333, 0.2194], ["C", 0.5, 0.3333, 0.2194], ["C", 0.6667, 0.6667, 0.2194], ["C", 0.8333, 0.0, 0.2194], ["C", 0.6667, 0.1667, 0.2194], ["C", 0.8333, 0.5, 0.2194], ["C", 0.0, 0.8333, 0.2194], ["C", 0.0, 0.3333, 0.2194], ["H", 0.1667, 0.6667, 0.2413], ["H", 0.3333, 0.0, 0.2413], ["H", 0.1667, 0.1667, 0.2413], ["H", 0.3333, 0.5, 0.2413], ["H", 0.5, 0.8333, 0.2413], ["H", 0.5, 0.3333, 0.2413], ["H", 0.6667, 0.6667, 0.2413], ["H", 0.8333, 0.0, 0.2413], ["H", 0.6667, 0.1667, 0.2413], ["H", 0.8333, 0.5, 0.2413], ["H", 0.0, 0.8333, 0.2413], ["H", 0.0, 0.3333, 0.2413], ["O", 0.3826, 0.4832, 0.637], ["O", 0.2995, 0.5665, 0.7924], ["O", 0.9474, 0.7671, 0.6743], ["O", 0.3345, 0.6748, 0.9663], ["B", 0.2904, 0.6916, 0.9406], ["O", 0.6717, 0.316, 0.5959], ["O", 0.0008, 0.8045, 0.9264], ["O", 0.7615, 0.6612, 0.7079], ["O", 0.8631, 0.0048, 0.6337], ["O", 0.3588, 0.9786, 0.8317], ["O", 0.6289, 0.177, 0.9253], ["Si", 0.5915, 0.1641, 0.6738], ["B", 0.1317, 0.6529, 0.8658], ["O", 0.2086, 0.3603, 0.9706], ["B", 0.2196, 0.8668, 0.622], ["O", 0.9949, 0.6277, 0.6429], ["B", 0.7256, 0.2858, 0.9091], ["Si", 0.7036, 0.8745, 0.6246], ["O", 0.4097, 0.7914, 0.7681], ["B", 0.3368, 0.4326, 0.955], ["O", 0.5351, 0.9938, 0.7399], ["B", 0.643, 0.0616, 0.7213], ["O", 0.2416, 0.3153, 0.7303], ["O", 0.7902, 0.8991, 0.7], ["B", 0.7636, 0.0024, 0.9525], ["O", 0.3447, 0.8823, 0.6324], ["O", 0.3461, 0.9319, 0.8796], ["O", 0.1577, 0.5091, 0.6358], ["O", 0.7536, 0.6871, 0.9106], ["O", 0.691, 0.726, 0.6354], ["O", 0.7841, 0.1433, 0.7293], ["O", 0.5268, 0.5283, 0.5934], ["O", 0.1209, 0.1318, 0.6312], ["O", 0.6259, 0.0156, 0.841], ["O", 0.0236, 0.0193, 0.9682], ["O", 0.8305, 0.4292, 0.9162], ["O", 0.1291, 0.8804, 0.6405], ["B", 0.1487, 0.1157, 0.9541], ["B", 0.4209, 0.439, 0.8759], ["O", 0.9002, 0.5517, 0.6972], ["O", 0.9123, 0.9303, 0.9005], ["B", 0.8671, 0.6582, 0.6927], ["O", 0.6152, 0.0547, 0.6933], ["O", 0.5673, 0.8897, 0.6342], ["B", 0.1535, 0.311, 0.9282], ["O", 0.7823, 0.0205, 0.8762], ["O", 0.7732, 0.0098, 0.9249], ["O", 0.6196, 0.1515, 0.641], ["B", 0.8199, 0.9847, 0.9006], ["Si", 0.6619, 0.5927, 0.6156], ["O", 0.3389, 0.6431, 0.5957], ["O", 0.1292, 0.1714, 0.9303], ["O", 0.1499, 0.7719, 0.8513], ["O", 0.92, 0.3436, 0.6992], ["Si", 0.4908, 0.9583, 0.8199], ["B", 0.6013, 0.1751, 0.9527], ["B", 0.3499, 0.3805, 0.7115], ["B", 0.8891, 0.212, 0.7091], ["B", 0.0572, 0.4653, 0.9418], ["B", 0.9891, 0.0427, 0.6199], ["B", 0.2552, 0.1736, 0.6206], ["O", 0.9827, 0.9884, 0.5943], ["O", 0.177, 0.8298, 0.5956], ["O", 0.8677, 0.6879, 0.9665], ["B", 0.229, 0.2539, 0.7559], ["O", 0.1547, 0.5981, 0.9315], ["O", 0.4712, 0.4946, 0.9663], ["O", 0.9972, 0.5312, 0.8684], ["B", 0.5003, 0.6053, 0.7345], ["O", 0.2561, 0.3366, 0.7786], ["O", 0.7554, 0.5419, 0.8739], ["O", 0.1294, 0.8119, 0.9663], ["O", 0.8059, 0.1686, 0.5962], ["B", 0.3348, 0.4846, 0.7765], ["B", 0.4982, 0.9398, 0.7658], ["B", 0.9235, 0.0077, 0.7072], ["O", 0.8172, 0.1317, 0.9671], ["O", 0.5989, 0.4619, 0.6379], ["B", 0.6476, 0.9637, 0.8652], ["O", 0.4373, 0.5273, 0.7111], ["Si", 0.8416, 0.4581, 0.8822], ["O", 0.7299, 0.2801, 0.8806], ["O", 0.5366, 0.8461, 0.8785], ["O", 0.3802, 0.3036, 0.6929], ["O", 0.2551, 0.0648, 0.7126], ["B", 0.2822, 0.8989, 0.854], ["O", 0.5052, 0.9883, 0.595], ["O", 0.1827, 0.1099, 0.7565], ["O", 0.2886, 0.137, 0.5956], ["O", 0.6806, 0.8455, 0.5923], ["O", 0.4258, 0.1214, 0.678], ["O", 0.6928, 0.87, 0.9658], ["Si", 0.3809, 0.8079, 0.8906], ["O", 0.8705, 0.3547, 0.6356], ["B", 0.1505, 0.0525, 0.7302], ["O", 0.0095, 0.9737, 0.7223], ["B", 0.725, 0.7656, 0.7123], ["O", 0.2836, 0.1534, 0.9655], ["B", 0.3512, 0.1626, 0.6946], ["O", 0.371, 0.255, 0.6368], ["O", 0.5391, 0.5398, 0.8876], ["B", 0.8893, 0.8065, 0.9126], ["Si", 0.7367, 0.2424, 0.6169], ["O", 0.3863, 0.7972, 0.9237], ["O", 0.697, 0.3281, 0.6849], ["O", 0.8042, 0.6409, 0.5962], ["O", 0.4547, 0.5526, 0.76], ["B", 0.4497, 0.4, 0.6384], ["B", 0.474, 0.9203, 0.6203], ["O", 0.3081, 0.3482, 0.8655], ["B", 0.8369, 0.4061, 0.694], ["O", 0.1929, 0.3589, 0.5953], ["B", 0.3772, 0.7146, 0.7923], ["O", 0.6513, 0.304, 0.9665], ["O", 0.2491, 0.6566, 0.8781], ["Si", 0.2742, 0.4998, 0.6161], ["O", 0.9659, 0.1489, 0.7005], ["O", 0.3016, 0.4224, 0.9281], ["O", 0.4214, 0.783, 0.8169], ["O", 0.5394, 0.0254, 0.789], ["O", 0.6197, 0.7387, 0.731], ["O", 0.0047, 0.5149, 0.5945], ["B", 0.9984, 0.7658, 0.9531], ["O", 0.0434, 0.3423, 0.9291], ["B", 0.0247, 0.7587, 0.653], ["B", 0.6844, 0.5894, 0.8905], ["Si", 0.0101, 0.5051, 0.6274], ["O", 0.5192, 0.0428, 0.9658], ["O", 0.9889, 0.4629, 0.9659]]}, "definitions": "The barrier for holes is the channel's valence edge less the insulator's, and that for electrons is the insulator's conduction edge less the channel's. By our own rule, the glass's valence edge passes over one filled level for every 20 anions, which in oxides usually puts it 0.2 to 0.7 eV under the highest, and with nitrogen can put it further. Its conduction edge passes over up to as many empty levels that are spread over fewer than ten atoms.", "run_times": ["r²SCAN and HSE06 on the channel's crystal (8 atoms): 8 s on 16 vCPUs (Intel Xeon).", "melt, quench and vibrations of the glass with PET-MAD, 6 runs (130 atoms): 3,027 to 3,882 s each on 4 vCPUs (AMD EPYC).", "r²SCAN relaxation of the glass in the DFT code, 6 runs (130 atoms): 197 to 810 s each on 16 vCPUs (AMD EPYC, Intel Xeon).", "levels of the glass in the DFT code, once with HSE06 and twice with dielectric-dependent PBE0, 6 runs (130 atoms): 247 to 446 s each on 16 vCPUs (AMD EPYC).", "melt and quench of the insulator on the channel with PET-MAD, 10 runs (297 atoms): 1,254 to 2,133 s each on 16 vCPUs (AMD EPYC, Intel Xeon).", "r²SCAN relaxation of the stack in the DFT code, 10 runs (393 atoms): 290 to 465 s each on 16 vCPUs (Intel Xeon)."]}